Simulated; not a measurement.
{"series": "The resistivity of foreign atoms between the sites of Co2Si", "what_changes": "the foreign element", "about": "These values are gathered from the members' own records, and the series may have further members that aren't given here. A pair of members is compared in the methods that have both. The methods disagree on it if two put it in opposite orders, each by more than any stated margin, and it's otherwise too close to tell if one is within that margin. Signs are counted likewise. A percentage is null where the mean size is within the margin. Agreement between methods doesn't show that they're right.", "quantities": [{"quantity": "the added resistivity in the dilute limit, in µΩ·cm per at.%, as a mean over directions", "methods_and_checks": ["The cold residual resistivity of a lone relaxed defect, by plane-wave PAW DFT, with no spin–orbit coupling. This method passed its lab check on elemental metals. The main method differed from the measured residual resistivities of 67 solutes and vacancies, in 12 elemental metals, by 30% on average, where our limit for passing is 35%. The 6 vacancies were off by a factor of 1.6 on average (5 too high), and the 12 solutes in cobalt by a factor of 1.6 on average (11 too low). The worst was a magnetic solute, too low by a factor of 4.9 in r²SCAN, but within a quarter in three other functionals. The main method differed from 6 less certain values, among them Ru's only two, by a factor of 2.3 on average. We found no measurement for Rh, Ir or a compound."], "members": [{"member": "H"}, {"member": "B"}, {"member": "C"}, {"member": "N"}, {"member": "O"}, {"member": "F"}, {"member": "P as an extra atom that has pushed Si off its site"}, {"member": "Cl"}]}]}